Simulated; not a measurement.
{"title": "The binding of F–O pairs in fcc-Co", "host": {"structure": "face-centred cubic", "space_group": "Fm-3m (225)", "sites_in_the_supercell": 108, "its_shortest_side_Å": 10.5}, "method": "Plane-wave PAW DFT in VASP 6.6.1, at 0 K and with no zero-point energy, in one periodic supercell of the ideal crystal. The learned potential PET-MAD proposed starts, and r²SCAN relaxed them. PBEsol and RPBE are single points on those structures, scaled to each one's own volume, and might themselves prefer others. All three share r²SCAN's corrections for a denser k-mesh and for elastic images. Relaxations were at a fixed lattice, at 420 eV on a 2×2×2 shifted mesh. The pairs' began shaken, and any symmetry that they nearly ended with was then made exact. The guests' values are from final single points at 500 eV, on a 4×4×4 shifted mesh, with Gaussian smearing of 0.2 eV extrapolated to none. The denser mesh is 6×6×6 shifted, with r²SCAN's density held, so VASP warns of its stress and forces, which aren't used. The potential relaxed 40 placings of the pair, and r²SCAN 3 of those: the nearest few, and the potential's lowest. So a lower form, or a bound one further apart, can have been missed. Sites are compared without the correction for images, with a replaced atom going to the bulk. The host is ferromagnetic, and a negative moment is opposed to it.", "definitions": "A binding energy is the total energy of the two lone guests' cells, less that of the pair's cell and the perfect one, so it's positive where they attract. It's corrected for each cell's elastic energy with its periodic images, by point dipoles in an anisotropic continuum, from r²SCAN's stresses and stiffness in all three methods. Each guest is on the site that r²SCAN found lowest for it alone, of those listed as tried, and may shift in a pair. Only the lowest place of each sort is given, and another, such as a second kind of void, can lie within 0.03 eV. The host lacks only the atoms that the guests replace. No further vacancy, antisite or third guest takes part, and nothing precipitates, though any of those may lie far lower. Spins are collinear, with no spin–orbit coupling. A relaxation volume is that by which the free crystal would swell, and a moment is that in the atom's own sphere. A guest's neighbours are the host's atoms up to 0.35 Å beyond its nearest. A lone guest's offset of under 0.1 Å from its site may only be left from a shaken start.", "lab_check": "Pairs of a substitutional and an interstitial guest missed our mark against measurements. For O with Ti, V and Ta in Nb, r²SCAN binds too weakly by 0.19, 0.14 and 0.24 eV (27, 25 and 80%), so its mean error is 37% of their mean binding, where the mark was 30%. The signs and the order are right. Those measurements (Lauf and Altstetter, Acta Metall. 27, 1979) rest on a model of trapping in alloys of a few per cent. No other host, and no interstitial but O, was checked.", "known_errors": "The cell's size is probably the largest error. Going from 108 to 256 atoms moved r²SCAN's binding energy of the closest pair by 0.004 eV (2%) for Al–Al in Cu and 0.005 (10%) for Cu–Cu in Al, but by 0.08 (48%) for Ti–O in Al, whose greatest fell by 0.06 (60%). So one of under about 0.1 eV may be the cell's, even where the methods agree. Relaxing at the coarser settings can leave 0.02 eV, which is 20% of a weak binding of 0.1 eV. In five cases, denser meshes moved r²SCAN's by up to 0.024 eV (at most 14% of a case's largest), and the other two methods', with the shared correction, by up to 0.04 (at most 42%). In two, a higher cutoff with harder datasets moved them by up to 0.008 eV (5%). Those tests moved a lone guest's relaxation volume by up to 1.3 Å³ (20%). A harder search with the same potential, from another seed, found no lower pair in 6 of 6 cases. All these tests were in Al or Cu, but for one of the self-consistent mesh in Mo. Halving the smearing moves a binding energy by 0.005 eV on average (5% of a weak one), and by up to 0.025. No second code has repeated these values.", "host's_volume_per_atom_Å³": {"r²SCAN": 10.84, "PBEsol": 10.37, "RPBE": 11.2}, "lone_guests_in_r²SCAN": {"F": {"site": "off-centre in a vacancy of Co", "other_sites_tried_eV_above_it": {"between the sites": 0.38}, "neighbours_Å": "4 Co at 2.10", "off_its_site_Å": 0.7, "Bader_charge": -0.75, "moment_μB": 0.08, "relaxation_volume_Å³": 2.1, "principal_elastic_dipoles_eV": [2.7, 2.7, 2.7]}, "O": {"site": "between the sites", "other_sites_tried_eV_above_it": {"off-centre in a vacancy of Co": 0.71}, "neighbours_Å": "6 Co at 1.93", "Bader_charge": -1.16, "moment_μB": 0.17, "relaxation_volume_Å³": 9.8, "principal_elastic_dipoles_eV": [12.8, 12.8, 12.8]}}, "pairs": [{"distance_Å": 2.43, "binding_energy_eV": {"r²SCAN": 1.232, "PBEsol": 1.159, "RPBE": 1.038}, "of_which_the_corrections_eV": {"for_images": 0.002, "to_the_densest_mesh": 0.006}, "r²SCAN": {"shared_neighbours": 0, "change_in_relaxation_volume_Å³": -1.8, "host's_largest_move_Å": 0.15, "F": {"neighbours_Å": "4 Co at 2.06", "off_its_site_Å": 0.82, "Bader_charge": -0.74, "moment_μB": 0.1}, "O": {"neighbours_Å": "4 Co at 1.91, 1 Co at 1.97", "Bader_charge": -1.09, "moment_μB": 0.19}}}, {"distance_Å": 3.79, "binding_energy_eV": {"r²SCAN": -0.144, "PBEsol": -0.029, "RPBE": -0.052}, "of_which_the_corrections_eV": {"for_images": 0.005, "to_the_densest_mesh": 0.009}, "r²SCAN": {"shared_neighbours": 1, "change_in_relaxation_volume_Å³": -0.7, "host's_largest_move_Å": 0.17, "F": {"neighbours_Å": "1 Co at 2.07, 1 Co at 2.14, 1 Co at 2.17, 1 Co at 2.30", "off_its_site_Å": 0.53, "Bader_charge": -0.75, "moment_μB": 0.08}, "O": {"neighbours_Å": "1 Co at 1.91, 2 Co at 1.92, 2 Co at 1.93, 1 Co at 1.94", "Bader_charge": -1.16, "moment_μB": 0.18}}}], "greatest_binding_energy_of_these_eV": {"r²SCAN": 1.232, "PBEsol": 1.159, "RPBE": 1.038}, "the_methods'_agreement": {"the_closest_form": "attracts in r²SCAN, PBEsol and RPBE", "each_method's_lowest_form": "attracts in r²SCAN, PBEsol and RPBE", "methods_that_prefer_another_form_than_r²SCAN's_by_over_0.02_eV": "none"}, "pairing_constant": {"about": "The number of pairs over the product of the lone guests' numbers, all three counted per host atom, in a dilute solution at equilibrium. It's summed over the listed forms that bind, each by its number of orientations, and has no vibrational or magnetic entropy, so it's good only to an order of magnitude at best. It's less sure where a lone guest rattles on its site, as F does in Cu, whose 24 orientations could as well count as one. The guests may not move fast enough to reach it.", "log10_at_100_°C": {"r²SCAN": 16.6, "PBEsol": 15.7, "RPBE": 14.0}, "log10_at_400_°C": {"r²SCAN": 9.2, "PBEsol": 8.7, "RPBE": 7.8}}, "atoms_near_r²SCAN's_lowest_pair_Å": "F 0.00 0.00 0.00; O 0.00 0.00 2.43; Co -1.90 0.00 2.57; Co 0.00 1.90 2.57; Co 1.90 0.00 2.57; Co 0.00 -1.90 2.57; Co 0.00 0.00 4.40; Co -1.85 0.00 -0.92; Co 0.00 1.85 -0.92; Co 1.85 0.00 -0.92; Co 0.00 -1.85 -0.92; Co -1.83 1.83 0.82; Co 1.83 1.83 0.82; Co -1.83 -1.83 0.82; Co 1.83 -1.83 0.82; Co 0.00 0.00 -2.75; Co -1.78 1.78 4.34; Co 1.78 1.78 4.34; Co -1.78 -1.78 4.34; Co 1.78 -1.78 4.34", "doubts": ["r²SCAN overstates cobalt's moment, which may shift these energies. In this host it often binds close pairs with C or N far more strongly than the other two methods, by enough to change the sign.", "Some of these results are doubtful; see the notes after them."], "notes_on_the_results": {"doubts": ["Alone, F is in effect an interstitial bound to a vacancy, so part of a binding may be to the vacancy.", "r²SCAN's binding energy is still -0.14 eV in the farthest form, so further shells, and the guests' periodic images, may matter too."]}, "run_times": ["a reference's energy against its size, by r²SCAN in VASP (1 atoms): 170 s on 32 vCPUs (AMD EPYC).", "a reference's energy against its size, by PBEsol in VASP (1 atoms): 71 s on 32 vCPUs (AMD EPYC).", "a reference's energy against its size, by RPBE in VASP (1 atoms): 87 s on 32 vCPUs (AMD EPYC).", "a relaxation by r²SCAN at the quick settings, in VASP, 14 runs (108 to 109 atoms): 1,500 to 10,413 s each on 32 vCPUs (AMD EPYC, Intel Xeon).", "the strained host, for its stiffness, by r²SCAN in VASP, 6 runs (1 atoms): 1,172 to 3,256 s each on 32 vCPUs (AMD EPYC).", "tests of the perfect cell for a distortion and a moment, by r²SCAN in VASP (108 atoms): 7,159 s on 32 vCPUs (AMD EPYC).", "a single point by r²SCAN at the final settings, and on a denser mesh with its density held, in VASP, 8 runs (108 to 109 atoms): 2,373 to 55,310 s each on 32 vCPUs (AMD EPYC, Intel Xeon).", "a search with the learned potential PET-MAD, 9 runs: 27 to 221 s each on 8 vCPUs (AMD EPYC, Intel Xeon).", "a single point by PBEsol at the final settings, in VASP, 5 runs (108 to 109 atoms): 699 to 10,289 s each on 32 vCPUs (AMD EPYC, Intel Xeon).", "a single point by RPBE at the final settings, in VASP, 5 runs (108 to 109 atoms): 749 to 10,163 s each on 32 vCPUs (AMD EPYC, Intel Xeon)."]}